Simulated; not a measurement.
{"fragment": "dmap", "formula": "C5H12NO", "abbreviations": {"dmap": "1-dimethylamino-2-propoxide, C5H12NO"}, "face": "NiSi(111)", "about": "Part of a network of reactions for the thermal atomic layer deposition of NiSi on itself. The slab was cut from the crystal at rev-vdW-DF2's lattice (a = 5.156, b = 3.364, c = 5.600 Å), and is 8.2 Å thick, with its lowest 57% of atoms held and Ni and Si outermost. In rev-vdW-DF2 it had the lowest surface energy, by only 1 to 3%, of 39 endings of 9 low-index faces that aren't polar, each in its smallest cell, at chemical potentials midway between those of the film's equilibria with its two neighbouring solids. In rev-vdW-DF2's tests of this slab with Cl, CO and an adatom, a finer k-mesh than the energies' moved an energy of adsorption by up to 0.01 eV (0.8%), a wider cell (where the site was the same) by 0.009 eV (0.7%), and more held layers by 0.03 eV (2.3%), where the percentages are of those energies' mean size.", "method": "Plane-wave PAW DFT. rev-vdW-DF2 made the structures and vibrations, from starts that learned potentials proposed, and r²SCAN+rVV10, optB88-vdW and RPBE are single points on those structures. optB88-vdW is close kin to rev-vdW-DF2, so their agreement shows little, and RPBE has no dispersion, so it binds large fragments too weakly. A star marks what is adsorbed. Each fragment is alone in its cell on a clean face, where a film that grows is crowded and rough. Energies are electronic, with no zero-point energy unless they say so. The slab is Ni42Si48, with its lowest 51 atoms held, in a cell of 1.16 nm² by 25 Å, with a dipole correction. Its k-mesh is 2×2 shifted for structures and 3×3 shifted for energies, which are extrapolated from a Gaussian smearing of 0.2 eV. Each energy had a search for lower electronic states. rev-vdW-DF2's also tested for a magnet, and the other methods have spin only where it found one. Free molecules and solids were relaxed in rev-vdW-DF2 too, in cells and meshes of their own, and each method has one cutoff for them and the slab. Atoms count as bonded within 1.22 times the sum of their covalent radii plus 0.1 Å, and hollows of different stacking aren't told apart. Wavenumbers are with the slab held still, so by the reduced mass the stretch of a bond to one of its atoms is too low, by up to about half where that atom is much the lighter.", "search": "The learned potential PET-MAD relaxed 112 starts, which were made by docking it at random sites. It then tried 96 changes to the lowest. Another learned potential relaxed 144 more starts. DFT relaxed 5 of the proposed structures.", "known_errors": ["Against 9 binding energies of H, O and small molecules on Ru, Rh and Ir, derived from measurements, the mean absolute error was 0.33 eV (29% of the mean size) in rev-vdW-DF2, 0.49 (43%) in r²SCAN+rVV10, 0.33 (29%) in optB88-vdW and 0.29 (25%) in RPBE. In rev-vdW-DF2, all of them were too strong. RPBE's error is mostly that of NH₃ and two alkanes, which it binds too weakly or not at all. In rev-vdW-DF2, 7 differences between them of over 0.2 eV (0.61 on average) were 25% off, and 100% had the right sign. So rev-vdW-DF2 missed our pass mark (0.2 eV and 25%, with differences under 50% off and 85% right in sign). Trends between faces are barely tested. No measured case had a halogen, a precursor or a large ligand, or was on Mo or a compound.", "A random 75 early fragments were searched again, about three times as hard and from another seed. In rev-vdW-DF2 that found a state over 0.1 eV lower (3% of a mean formation energy) in 6 of them, by at most 0.8 eV. The larger ones among them had had about 50 to 65 starts on PET-MAD, where later ones have 112."], "first_starts_that_became_something_else_on_PET-MAD": {"CH3N(CH3)CH2C(CH3)O* + H*": 4, "CH3N(CH2)CH3* + CH3CHO*": 3, "cyclo[CH(CH3)CH(N(CH3)2)O]* + H*": 1}, "formation_energy_eV": {"reaction": "5 CH4(g) + H2O(g) + NH3(g) → dmap* + 6.5 H2(g)", "rev-vdW-DF2": 2.39, "r²SCAN+rVV10": 2.7, "optB88-vdW": 2.22, "RPBE": 4.93, "range": "2.71 eV, 89% of their mean size (0.48 eV without RPBE)", "signs": "agree"}, "in_rev-vdW-DF2": {"bonded": "O to 1 Si; N to 1 Si", "bonds_to_the_slab_Å": {"O7–Si(s)": [1.67], "N11–Si(s)": [2.23]}, "own_bonds_Å": {"C1–C5": 1.53, "C5–O7": 1.42, "C5–C8": 1.53, "C8–N11": 1.5, "N11–C12": 1.48, "N11–C16": 1.48}, "bader_charge_e": -0.78, "bader_charges_e": {"C1": 0.02, "C5": 0.54, "O7": -1.35, "C8": 0.26, "N11": -1.03, "C12": 0.28, "C16": 0.28}, "work_function_eV": {"clean": 4.92, "with_it": 3.61}, "largest_move_of_a_slab_atom_Å": 0.19, "poses_and_their_eV_above_it_on_the_structures_mesh": [["O to 1 Si; N to 1 Si", 0.0], ["O to 1 Si; N to 1 Si", 0.02], ["O to 1 Si; N to 1 Si", 0.06], ["O to 1 Si; N to 1 Si", 0.09], ["O to 2 Si; N to 1 Si", 0.24]], "structure_Å": "C1 0.00 0.00 3.22; H2 0.84 0.02 2.51; H3 -0.39 -1.03 3.26; H4 0.38 0.28 4.21; C5 -1.11 0.95 2.77; H6 -1.91 0.93 3.54; O7 -1.74 0.49 1.58; C8 -0.55 2.37 2.68; H9 0.35 2.39 2.05; H10 -0.25 2.66 3.71; N11 -1.46 3.44 2.15; C12 -1.03 4.73 2.74; H13 -1.19 4.71 3.84; H14 0.03 4.90 2.53; H15 -1.62 5.55 2.30; C16 -2.88 3.21 2.51; H17 -3.24 2.28 2.04; H18 -3.48 4.05 2.14; H19 -2.99 3.14 3.61; Si(s) -1.19 0.38 0.01; Si(s) -1.15 3.68 -0.04"}, "run_times": ["a search for a fragment's poses with the learned potential PET-MAD (109 atoms): 929 s on 16 vCPUs (AMD EPYC).", "relaxations with a learned potential, and not DFT (109 atoms): 36 s on one shared H100.", "rev-vdW-DF2 relaxation of a slab, 6 runs (90 to 109 atoms): 40 to 556 s each on 16 vCPUs (AMD EPYC, Intel Xeon).", "rev-vdW-DF2 single point on a slab, with a search for lower electronic states, 3 runs (90 to 109 atoms): 27 to 269 s each on 16 vCPUs (AMD EPYC).", "r²SCAN+rVV10 single point on a slab, with a search for lower electronic states, 2 runs (90 to 109 atoms): 126 to 148 s each on 16 vCPUs (AMD EPYC).", "optB88-vdW single point on a slab, with a search for lower electronic states, 2 runs (90 to 109 atoms): 44 to 88 s each on 16 vCPUs (AMD EPYC).", "RPBE single point on a slab, with a search for lower electronic states, 2 runs (90 to 109 atoms): 29 to 42 s each on 16 vCPUs (AMD EPYC).", "rev-vdW-DF2 force constants of an adsorbate by finite differences in the DFT code, 4 runs (109 atoms): 401 to 713 s each on 16 vCPUs (AMD EPYC, Intel Xeon)."]}